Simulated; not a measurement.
{"series": "A free film of polar orthorhombic (Pca2₁) Hf0.5Zr0.5O2 with (100) faces, 6 layers of cations thick, at its crystal's own lattice, with n × (O added as a peroxide) on each face of the cell", "what_changes": "the number n", "about": "These values are gathered from the members' own records, and the series may have further members that aren't given here. A pair of members is compared in the methods that have both. The methods disagree on it if two put it in opposite orders, each by more than any stated margin, and it's otherwise too close to tell if one is within that margin. Signs are counted likewise. A percentage is null where the mean size is within the margin. Agreement between methods doesn't show that they're right.", "quantities": [{"quantity": "the mean surface energy of its two faces, against free O2 at 0 K, in J/m²", "methods_and_checks": ["Single points, in VASP unless another code is named, on r²SCAN+rVV10 structures that the learned potential PET-MAD searched, at 0 K with static nuclei. One-shot HSE06 is HSE06's energy and levels on r²SCAN+rVV10's orbitals, without self-consistency. It hasn't been checked against measurements. A search with twice the effort, from another seed, found a lower form, by over 0.02 J/m², in 3 of 34 films with an ending or moved ions that keep their phase. The largest gain was 0.09 J/m², or 8% of their mean surface energy. The records give the forms so found, but a film with no such start may have missed as much."], "members": [{"member": "n = 1", "note": "The bare film that its change counts from is only metastable, 0.04 J/m² over one that has left the phase, in r²SCAN+rVV10.", "r²SCAN+rVV10": 1.84, "r²SCAN": 1.648, "PBEsol": 1.493, "LDA": 1.573, "one-shot HSE06": 1.611, "HSE06": 1.603}, {"member": "n = 2", "note": "The bare film that its change counts from is only metastable, 0.04 J/m² over one that has left the phase, in r²SCAN+rVV10.", "r²SCAN+rVV10": 2.256, "r²SCAN": 2.12, "PBEsol": 1.838, "LDA": 1.735, "one-shot HSE06": 2.128, "HSE06": 2.115}], "agreement": {"margin": 0.02, "all methods": {"on_each_member's_sign": {"agree": 2, "disagree": 0}, "on_each_pair's_order": {"agree": 1, "disagree": 0}}, "r²SCAN against r²SCAN+rVV10": {"on_each_member's_sign": {"agree": 2, "disagree": 0}, "on_each_pair's_order": {"agree": 1, "disagree": 0}, "mean_difference": -0.164, "mean_absolute_difference_as_percent_of_the_mean_size": 8.0, "mean_absolute_difference_in_changes_between_members_as_percent_of_their_mean_size": 13.5}, "PBEsol against r²SCAN+rVV10": {"on_each_member's_sign": {"agree": 2, "disagree": 0}, "on_each_pair's_order": {"agree": 1, "disagree": 0}, "mean_difference": -0.382, "mean_absolute_difference_as_percent_of_the_mean_size": 18.7, "mean_absolute_difference_in_changes_between_members_as_percent_of_their_mean_size": 17.1}, "LDA against r²SCAN+rVV10": {"on_each_member's_sign": {"agree": 2, "disagree": 0}, "on_each_pair's_order": {"agree": 1, "disagree": 0}, "mean_difference": -0.394, "mean_absolute_difference_as_percent_of_the_mean_size": 19.2, "mean_absolute_difference_in_changes_between_members_as_percent_of_their_mean_size": 61.1}, "one-shot HSE06 against r²SCAN+rVV10": {"on_each_member's_sign": {"agree": 2, "disagree": 0}, "on_each_pair's_order": {"agree": 1, "disagree": 0}, "mean_difference": -0.178, "mean_absolute_difference_as_percent_of_the_mean_size": 8.7, "mean_absolute_difference_in_changes_between_members_as_percent_of_their_mean_size": 24.3}, "HSE06 against r²SCAN+rVV10": {"on_each_member's_sign": {"agree": 2, "disagree": 0}, "on_each_pair's_order": {"agree": 1, "disagree": 0}, "mean_difference": -0.189, "mean_absolute_difference_as_percent_of_the_mean_size": 9.2, "mean_absolute_difference_in_changes_between_members_as_percent_of_their_mean_size": 23.1}}}, {"quantity": "the film's energy over the compound's usual crystal, against free O2 at 0 K, in meV per cation", "methods_and_checks": ["Single points, in VASP unless another code is named, on r²SCAN+rVV10 structures that the learned potential PET-MAD searched, at 0 K with static nuclei. One-shot HSE06 is HSE06's energy and levels on r²SCAN+rVV10's orbitals, without self-consistency. It hasn't been checked against measurements. A search with twice the effort, from another seed, found a lower form, by over 0.02 J/m², in 3 of 34 films with an ending or moved ions that keep their phase. The largest gain was 0.09 J/m², or 8% of their mean surface energy. The records give the forms so found, but a film with no such start may have missed as much."], "members": [{"member": "n = 1", "note": "The bare film that its change counts from is only metastable, 0.04 J/m² over one that has left the phase, in r²SCAN+rVV10.", "r²SCAN+rVV10": 526.8, "r²SCAN": 491.8, "PBEsol": 451.3, "LDA": 460.6, "one-shot HSE06": 493.6, "HSE06": 491.8}, {"member": "n = 2", "note": "The bare film that its change counts from is only metastable, 0.04 J/m² over one that has left the phase, in r²SCAN+rVV10.", "r²SCAN+rVV10": 637.2, "r²SCAN": 617.1, "PBEsol": 542.8, "LDA": 503.7, "one-shot HSE06": 630.8, "HSE06": 627.5}], "agreement": {"margin": 3.0, "all methods": {"on_each_member's_sign": {"agree": 2, "disagree": 0}, "on_each_pair's_order": {"agree": 1, "disagree": 0}}, "r²SCAN against r²SCAN+rVV10": {"on_each_member's_sign": {"agree": 2, "disagree": 0}, "on_each_pair's_order": {"agree": 1, "disagree": 0}, "mean_difference": -27.5, "mean_absolute_difference_as_percent_of_the_mean_size": 4.7, "mean_absolute_difference_in_changes_between_members_as_percent_of_their_mean_size": 13.5}, "PBEsol against r²SCAN+rVV10": {"on_each_member's_sign": {"agree": 2, "disagree": 0}, "on_each_pair's_order": {"agree": 1, "disagree": 0}, "mean_difference": -85.0, "mean_absolute_difference_as_percent_of_the_mean_size": 14.6, "mean_absolute_difference_in_changes_between_members_as_percent_of_their_mean_size": 17.1}, "LDA against r²SCAN+rVV10": {"on_each_member's_sign": {"agree": 2, "disagree": 0}, "on_each_pair's_order": {"agree": 1, "disagree": 0}, "mean_difference": -99.8, "mean_absolute_difference_as_percent_of_the_mean_size": 17.2, "mean_absolute_difference_in_changes_between_members_as_percent_of_their_mean_size": 61.0}, "one-shot HSE06 against r²SCAN+rVV10": {"on_each_member's_sign": {"agree": 2, "disagree": 0}, "on_each_pair's_order": {"agree": 1, "disagree": 0}, "mean_difference": -19.8, "mean_absolute_difference_as_percent_of_the_mean_size": 3.4, "mean_absolute_difference_in_changes_between_members_as_percent_of_their_mean_size": 24.3}, "HSE06 against r²SCAN+rVV10": {"on_each_member's_sign": {"agree": 2, "disagree": 0}, "on_each_pair's_order": {"agree": 1, "disagree": 0}, "mean_difference": -22.3, "mean_absolute_difference_as_percent_of_the_mean_size": 3.8, "mean_absolute_difference_in_changes_between_members_as_percent_of_their_mean_size": 22.9}}}, {"quantity": "the film's gap, in eV", "methods_and_checks": ["Single points, in VASP unless another code is named, on r²SCAN+rVV10 structures that the learned potential PET-MAD searched, at 0 K with static nuclei. One-shot HSE06 is HSE06's energy and levels on r²SCAN+rVV10's orbitals, without self-consistency. The crystals' ionisation energies in HSE06, one-shot or self-consistent, against 9 from photoemission on oxides and GaN: 7% off on average (our mark is 10%), and 3 are too large in size; the changes between them are 71% off (mark 50%), and 24 of 27 go the right way. This missed our marks. A search with twice the effort, from another seed, found a lower form, by over 0.02 J/m², in 3 of 34 films with an ending or moved ions that keep their phase. The largest gain was 0.09 J/m², or 8% of their mean surface energy. The records give the forms so found, but a film with no such start may have missed as much. One-shot gaps are wider than self-consistent ones by 10% in TiO2, 32% in CeO2, and within 5% of them in our other compounds that had both."], "members": [{"member": "n = 1", "note": "The bare film that its change counts from is only metastable, 0.04 J/m² over one that has left the phase, in r²SCAN+rVV10.", "r²SCAN+rVV10": 3.99, "one-shot HSE06": 5.37, "HSE06": 5.26}, {"member": "n = 2", "note": "The bare film that its change counts from is only metastable, 0.04 J/m² over one that has left the phase, in r²SCAN+rVV10.", "r²SCAN+rVV10": 3.28, "one-shot HSE06": 4.64, "HSE06": 4.47}], "agreement": {"margin": 0.05, "all methods": {"on_each_member's_sign": {"agree": 2, "disagree": 0}, "on_each_pair's_order": {"agree": 1, "disagree": 0}}, "one-shot HSE06 against r²SCAN+rVV10": {"on_each_member's_sign": {"agree": 2, "disagree": 0}, "on_each_pair's_order": {"agree": 1, "disagree": 0}, "mean_difference": 1.37, "mean_absolute_difference_as_percent_of_the_mean_size": 37.7, "mean_absolute_difference_in_changes_between_members_as_percent_of_their_mean_size": 2.8}, "HSE06 against r²SCAN+rVV10": {"on_each_member's_sign": {"agree": 2, "disagree": 0}, "on_each_pair's_order": {"agree": 1, "disagree": 0}, "mean_difference": 1.23, "mean_absolute_difference_as_percent_of_the_mean_size": 33.8, "mean_absolute_difference_in_changes_between_members_as_percent_of_their_mean_size": 11.3}}}, {"quantity": "the crystal's ionisation energy through the film's faces, as their mean, in eV", "methods_and_checks": ["Single points, in VASP unless another code is named, on r²SCAN+rVV10 structures that the learned potential PET-MAD searched, at 0 K with static nuclei. One-shot HSE06 is HSE06's energy and levels on r²SCAN+rVV10's orbitals, without self-consistency. The crystals' ionisation energies in HSE06, one-shot or self-consistent, against 9 from photoemission on oxides and GaN: 7% off on average (our mark is 10%), and 3 are too large in size; the changes between them are 71% off (mark 50%), and 24 of 27 go the right way. This missed our marks. A search with twice the effort, from another seed, found a lower form, by over 0.02 J/m², in 3 of 34 films with an ending or moved ions that keep their phase. The largest gain was 0.09 J/m², or 8% of their mean surface energy. The records give the forms so found, but a film with no such start may have missed as much. One-shot gaps are wider than self-consistent ones by 10% in TiO2, 32% in CeO2, and within 5% of them in our other compounds that had both."], "members": [{"member": "n = 1", "note": "The bare film that its change counts from is only metastable, 0.04 J/m² over one that has left the phase, in r²SCAN+rVV10.", "r²SCAN+rVV10": 7.74, "one-shot HSE06": 8.49, "HSE06": 8.5}, {"member": "n = 2", "note": "The bare film that its change counts from is only metastable, 0.04 J/m² over one that has left the phase, in r²SCAN+rVV10.", "r²SCAN+rVV10": 9.05, "one-shot HSE06": 9.8, "HSE06": 9.92}], "agreement": {"margin": 0.05, "all methods": {"on_each_member's_sign": {"agree": 2, "disagree": 0}, "on_each_pair's_order": {"agree": 1, "disagree": 0}}, "one-shot HSE06 against r²SCAN+rVV10": {"on_each_member's_sign": {"agree": 2, "disagree": 0}, "on_each_pair's_order": {"agree": 1, "disagree": 0}, "mean_difference": 0.75, "mean_absolute_difference_as_percent_of_the_mean_size": 8.9, "mean_absolute_difference_in_changes_between_members_as_percent_of_their_mean_size": 0.0}, "HSE06 against r²SCAN+rVV10": {"on_each_member's_sign": {"agree": 2, "disagree": 0}, "on_each_pair's_order": {"agree": 1, "disagree": 0}, "mean_difference": 0.815, "mean_absolute_difference_as_percent_of_the_mean_size": 9.7, "mean_absolute_difference_in_changes_between_members_as_percent_of_their_mean_size": 8.4}}}, {"quantity": "the energy of the change from the bare film, against free O2 at 0 K, in eV for each (O added as a peroxide)", "methods_and_checks": ["Single points, in VASP unless another code is named, on r²SCAN+rVV10 structures that the learned potential PET-MAD searched, at 0 K with static nuclei. One-shot HSE06 is HSE06's energy and levels on r²SCAN+rVV10's orbitals, without self-consistency. It hasn't been checked against measurements. A search with twice the effort, from another seed, found a lower form, by over 0.02 J/m², in 3 of 34 films with an ending or moved ions that keep their phase. The largest gain was 0.09 J/m², or 8% of their mean surface energy. The records give the forms so found, but a film with no such start may have missed as much."], "members": [{"member": "n = 1", "note": "The bare film that its change counts from is only metastable, 0.04 J/m² over one that has left the phase, in r²SCAN+rVV10.", "r²SCAN+rVV10": -0.054, "r²SCAN": 0.073, "PBEsol": -0.081, "LDA": -0.396, "one-shot HSE06": 0.254, "HSE06": 0.246}, {"member": "n = 2", "note": "The bare film that its change counts from is only metastable, 0.04 J/m² over one that has left the phase, in r²SCAN+rVV10.", "r²SCAN+rVV10": 0.304, "r²SCAN": 0.413, "PBEsol": 0.234, "LDA": -0.069, "one-shot HSE06": 0.539, "HSE06": 0.53}], "agreement": {"margin": 0.03, "all methods": {"on_each_member's_sign": {"agree": 0, "disagree": 2}, "on_each_pair's_order": {"agree": 1, "disagree": 0}}, "r²SCAN against r²SCAN+rVV10": {"on_each_member's_sign": {"agree": 1, "disagree": 1}, "on_each_pair's_order": {"agree": 1, "disagree": 0}, "mean_difference": 0.118, "mean_absolute_difference_as_percent_of_the_mean_size": 65.9, "mean_absolute_difference_in_changes_between_members_as_percent_of_their_mean_size": 5.0}, "PBEsol against r²SCAN+rVV10": {"on_each_member's_sign": {"agree": 2, "disagree": 0}, "on_each_pair's_order": {"agree": 1, "disagree": 0}, "mean_difference": -0.0485, "mean_absolute_difference_as_percent_of_the_mean_size": 27.1, "mean_absolute_difference_in_changes_between_members_as_percent_of_their_mean_size": 12.0}, "LDA against r²SCAN+rVV10": {"on_each_member's_sign": {"agree": 1, "disagree": 1}, "on_each_pair's_order": {"agree": 1, "disagree": 0}, "mean_difference": -0.358, "mean_absolute_difference_as_percent_of_the_mean_size": 199.7, "mean_absolute_difference_in_changes_between_members_as_percent_of_their_mean_size": 8.7}, "one-shot HSE06 against r²SCAN+rVV10": {"on_each_member's_sign": {"agree": 1, "disagree": 1}, "on_each_pair's_order": {"agree": 1, "disagree": 0}, "mean_difference": 0.272, "mean_absolute_difference_as_percent_of_the_mean_size": 151.7, "mean_absolute_difference_in_changes_between_members_as_percent_of_their_mean_size": 20.4}, "HSE06 against r²SCAN+rVV10": {"on_each_member's_sign": {"agree": 1, "disagree": 1}, "on_each_pair's_order": {"agree": 1, "disagree": 0}, "mean_difference": 0.263, "mean_absolute_difference_as_percent_of_the_mean_size": 146.9, "mean_absolute_difference_in_changes_between_members_as_percent_of_their_mean_size": 20.7}}}, {"quantity": "the mean surface stress, in N/m", "methods_and_checks": ["Single points, in VASP unless another code is named, on r²SCAN+rVV10 structures that the learned potential PET-MAD searched, at 0 K with static nuclei. One-shot HSE06 is HSE06's energy and levels on r²SCAN+rVV10's orbitals, without self-consistency. It hasn't been checked against measurements. A search with twice the effort, from another seed, found a lower form, by over 0.02 J/m², in 3 of 34 films with an ending or moved ions that keep their phase. The largest gain was 0.09 J/m², or 8% of their mean surface energy. The records give the forms so found, but a film with no such start may have missed as much."], "members": [{"member": "n = 1", "note": "The bare film that its change counts from is only metastable, 0.04 J/m² over one that has left the phase, in r²SCAN+rVV10.", "r²SCAN+rVV10": 0.96}, {"member": "n = 2", "note": "The bare film that its change counts from is only metastable, 0.04 J/m² over one that has left the phase, in r²SCAN+rVV10.", "r²SCAN+rVV10": -1.53}]}, {"quantity": "the vacuum's level beside the polarisation's negative face, over that beside its positive one, in eV", "methods_and_checks": ["Single points, in VASP unless another code is named, on r²SCAN+rVV10 structures that the learned potential PET-MAD searched, at 0 K with static nuclei. One-shot HSE06 is HSE06's energy and levels on r²SCAN+rVV10's orbitals, without self-consistency. It hasn't been checked against measurements. A search with twice the effort, from another seed, found a lower form, by over 0.02 J/m², in 3 of 34 films with an ending or moved ions that keep their phase. The largest gain was 0.09 J/m², or 8% of their mean surface energy. The records give the forms so found, but a film with no such start may have missed as much."], "members": [{"member": "n = 1", "note": "The bare film that its change counts from is only metastable, 0.04 J/m² over one that has left the phase, in r²SCAN+rVV10.", "r²SCAN+rVV10": 0.18, "r²SCAN": 0.18, "PBEsol": 0.17, "LDA": 0.17}, {"member": "n = 2", "note": "The bare film that its change counts from is only metastable, 0.04 J/m² over one that has left the phase, in r²SCAN+rVV10.", "r²SCAN+rVV10": 0.15, "r²SCAN": 0.15, "PBEsol": 0.14, "LDA": 0.14}], "agreement": {"margin": 0.05, "all methods": {"on_each_member's_sign": {"agree": 2, "disagree": 0}, "on_each_pair's_order": {"agree": 0, "disagree": 0, "too_close_to_tell": 1}}, "r²SCAN against r²SCAN+rVV10": {"on_each_member's_sign": {"agree": 2, "disagree": 0}, "on_each_pair's_order": {"agree": 0, "disagree": 0, "too_close_to_tell": 1}, "mean_difference": 0.0, "mean_absolute_difference_as_percent_of_the_mean_size": 0.0, "mean_absolute_difference_in_changes_between_members_as_percent_of_their_mean_size": null}, "PBEsol against r²SCAN+rVV10": {"on_each_member's_sign": {"agree": 2, "disagree": 0}, "on_each_pair's_order": {"agree": 0, "disagree": 0, "too_close_to_tell": 1}, "mean_difference": -0.01, "mean_absolute_difference_as_percent_of_the_mean_size": 6.1, "mean_absolute_difference_in_changes_between_members_as_percent_of_their_mean_size": null}, "LDA against r²SCAN+rVV10": {"on_each_member's_sign": {"agree": 2, "disagree": 0}, "on_each_pair's_order": {"agree": 0, "disagree": 0, "too_close_to_tell": 1}, "mean_difference": -0.01, "mean_absolute_difference_as_percent_of_the_mean_size": 6.1, "mean_absolute_difference_in_changes_between_members_as_percent_of_their_mean_size": null}}}, {"quantity": "the polar shift in the film's middle, as a percentage of the crystal's", "methods_and_checks": ["Single points, in VASP unless another code is named, on r²SCAN+rVV10 structures that the learned potential PET-MAD searched, at 0 K with static nuclei. One-shot HSE06 is HSE06's energy and levels on r²SCAN+rVV10's orbitals, without self-consistency. It hasn't been checked against measurements. A search with twice the effort, from another seed, found a lower form, by over 0.02 J/m², in 3 of 34 films with an ending or moved ions that keep their phase. The largest gain was 0.09 J/m², or 8% of their mean surface energy. The records give the forms so found, but a film with no such start may have missed as much."], "members": [{"member": "n = 1", "note": "The bare film that its change counts from is only metastable, 0.04 J/m² over one that has left the phase, in r²SCAN+rVV10.", "r²SCAN+rVV10": 85.0}, {"member": "n = 2", "note": "The bare film that its change counts from is only metastable, 0.04 J/m² over one that has left the phase, in r²SCAN+rVV10.", "r²SCAN+rVV10": 89.0}]}]}